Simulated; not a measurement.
{"material": "amorphous Al₆₀Si₄₀ oxynitride with 31% N", "nominal_atomic_percent": {"Al": 24.27, "N": 18.46, "O": 41.09, "Si": 16.18}, "how_its_cells_were_made": "The learned potential PET-MAD-S 1.6 cooled 6 melts of about 100 atoms (starting temperature 3800 to 4200 K) at 84 to 92 K/ps, with its pressure corrected to DFT's, to 45% of their starting temperature, and then to 300 K in a few ps. VASP, in r²SCAN+rVV10 without spin, then relaxed each glass's atoms and volume at 0 K. Springs kept the hot anions from pairing. So fast a quench leaves more disorder than a real glass has, and the composition may really crystallise or unmix.", "cell": "Number 2 of 6. One cell's values scatter about the glass's.", "atoms_in_the_cell": {"Al": 25, "N": 19, "O": 41, "Si": 16}, "structure": {"method": "A learned potential's quench, last relaxed in r²SCAN+rVV10 by our DFT code.", "cubic_cell_side_angstrom": 10.476, "positions_angstrom": {"Al": [[4.79, 0.14, 2.44], [1.45, 2.95, 1.04], [3.74, 2.96, 2.62], [3.25, 7.94, 9.61], [2.53, 6.73, 4.73], [4.17, 5.88, 2.51], [0.4, 4.02, 8.71], [0.16, 7.97, 9.19], [6.63, 0.56, 7.57], [8.43, 10.07, 9.99], [5.29, 8.23, 7.35], [6.2, 4.57, 3.89], [6.74, 5.4, 6.54], [7.78, 6.39, 8.81], [1.31, 4.55, 5.85], [3.9, 4.49, 10.25], [8.98, 9.35, 6.8], [1.19, 9.33, 6.19], [9.84, 6.63, 7.07], [6.66, 1.44, 3.85], [3.5, 10.41, 8.17], [8.68, 2.7, 4.95], [1.49, 10.08, 0.34], [10.27, 6.14, 3.45], [1.46, 6.01, 0.69]], "N": [[10.22, 9.24, 0.04], [3.44, 3.03, 0.73], [7.25, 6.41, 0.11], [3.47, 7.27, 3.27], [1.13, 2.72, 5.56], [7.44, 3.19, 3.61], [8.16, 10.18, 8.16], [4.27, 4.36, 3.75], [1.64, 9.19, 1.93], [9.22, 3.25, 9.11], [1.93, 2.97, 2.79], [6.45, 10.06, 3.24], [3.07, 5.37, 6.06], [1.77, 8.41, 4.79], [7.24, 9.1, 0.66], [0.09, 8.34, 7.36], [3.5, 7.79, 7.81], [7.82, 8.81, 5.4], [9.31, 9.38, 2.74]], "O": [[1.7, 1.34, 0.22], [8.49, 3.37, 6.48], [6.55, 7.85, 8.7], [9.93, 3.22, 3.82], [10.15, 10.15, 5.61], [4.21, 0.39, 0.82], [5.93, 5.35, 2.22], [1.63, 7.21, 9.92], [5.59, 4.32, 10.31], [8.09, 6.56, 6.97], [1.58, 2.88, 8.07], [2.59, 9.61, 9.5], [8.27, 1.18, 0.26], [6.35, 0.68, 5.62], [5.34, 6.33, 7.05], [3.16, 5.61, 1.05], [7.77, 3.75, 1.03], [6.98, 5.94, 4.81], [9.89, 2.86, 1.38], [2.23, 0.39, 6.9], [1.17, 5.53, 4.37], [0.32, 6.94, 1.88], [7.19, 4.73, 8.18], [9.08, 5.22, 2.63], [0.54, 0.84, 3.57], [5.06, 1.81, 3.04], [9.56, 6.57, 8.99], [8.51, 1.04, 4.31], [0.34, 5.13, 7.21], [5.18, 10.01, 7.87], [5.22, 8.65, 5.61], [9.47, 6.84, 4.84], [6.76, 2.17, 8.14], [3.43, 5.19, 8.74], [3.74, 1.5, 8.9], [1.01, 4.43, 10.43], [5.75, 4.08, 5.76], [3.6, 10.06, 3.5], [4.72, 7.82, 0.13], [3.62, 2.67, 6.2], [7.47, 7.59, 3.04]], "Si": [[8.78, 2.66, 0.14], [0.92, 2.38, 3.92], [7.91, 7.31, 4.6], [6.34, 7.85, 10.37], [7.9, 3.27, 8.0], [2.63, 8.79, 3.33], [0.06, 8.66, 1.7], [3.45, 1.54, 10.46], [6.35, 9.59, 4.99], [7.59, 9.06, 2.33], [4.13, 4.06, 5.46], [9.73, 10.45, 4.04], [3.75, 6.15, 7.49], [6.65, 5.03, 0.75], [8.81, 3.67, 2.54], [2.15, 2.1, 6.77]]}}, "density": {"method": "The volume that VASP's r²SCAN+rVV10 gave after the learned potential's quench.", "known_error": "It was 4% from the measured density (root mean square) in 45 oxide glasses and dense films.", "g_per_cm3": 2.96}, "thermal_conductivity": {"method": "Calculated by the harmonic theory of Allen and Feldman, in r²SCAN+rVV10 without spin, by our plane-wave PAW DFT code. That relaxed the cell's atoms again at its volume, to 0.003 eV/Å, and found its force constants by perturbation theory, at 500 eV and Γ. They were interpolated to 4×4×4 wavevectors, with the long-ranged forces of the Born charges. A mode's diffusivity sums its couplings to the others by the heat flux, and we gave that sum's delta function a Gaussian's standard deviation of 1.6 meV, which is four spacings of the lower half of the modes. The modes have Bose–Einstein statistics, and the structure is frozen at every temperature. Anharmonicity, the long free paths of sound waves, any electrons' heat and a film's interfaces are left out.", "known_error": "It usually reads low, and it failed its check on films. For about 55 bulk oxide glasses at room temperature, it gave a median 0.8 of the measured value, and 0.65 to 1.1 for eight in ten. About a quarter of those were measured as diffusivities, which we multiplied by our own heat capacities. For 19 oxide and nitride films the median was 0.8 too, but that range was 0.5 to 1.6, and it predicted the changes between one laboratory's films no better than assuming none. In–Zn and In–Ga–Zn oxides read 0.45 to 0.75, and no oxide of Hf or Zr could be checked. Other temperatures are nearly unchecked, and the cold values can be much lower still, as Si₃N₄'s was at 100 K.", "cautions": ["Some of these results are doubtful; see the notes after them."], "at_300_k_w_per_m_k": 1.27, "along_x_y_and_z_at_300_k_w_per_m_k": [1.18, 1.25, 1.37], "by_temperature_w_per_m_k": {"100 K": 0.494, "150 K": 0.773, "200 K": 0.986, "250 K": 1.15, "300 K": 1.27, "400 K": 1.42, "500 K": 1.52, "600 K": 1.57}, "notes_on_the_results": {"cautions": ["In this cell, halving or doubling the Gaussian changes the value at 100 K by 13%."]}}, "dielectric_response": {"method": "Perturbation theory in r²SCAN+rVV10 by our DFT code, on a shifted 2×2×2 mesh, with the ions' part from the harmonic modes at Γ. One soft mode can dominate that part in a cell.", "known_error": "These weren't themselves checked against measurements. In 356 oxide cells both constants were a median 2% above those of a method in VASP, whose static constant erred by about 25% against measured oxides. That one was 1.6 to 1.8 times too high for five of nine films with much La or Zr, and only 0.4 to 0.6 of the four highest measured constants, those of Nb₂O₅, SrTa₂O₆, LaLuO₃ and a bismuth borate.", "electronic_dielectric_constant": 3.1, "static_dielectric_constant": 7.08, "mean_born_charges_e": {"Al": 2.73, "N": -2.17, "O": -1.89, "Si": 3.16}}, "run_times": ["r²SCAN+rVV10 relaxation, perturbation theory with a field and Allen–Feldman sums in our DFT code (101 atoms): 379 s on 16 vCPUs (AMD EPYC)."]}